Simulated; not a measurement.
{"property": "how strain changes a hop's barrier", "host": "wurtzite AlN", "formula": "AlN", "defect": "Hf on a site of Al paired with a vacancy of Al", "symbol": "Hf_Al–v_Al", "method": "Plane-wave PAW DFT, in a supercell of 160 sites with one k-point away from Γ, Gaussian smearing of 0.01 eV and no symmetry, at 0 K and without vibrations, dispersion or spin–orbit coupling. The starts are the lowest form and the highest saddle of the lowest path for long-range travel that a search with elastic bands had found in r²SCAN, without strain and with an older build. That path keeps the vacancy within 4.4 Å of the guest. r²SCAN relaxed the atoms to 0.005 eV/Å without strain, and to 0.01 at each strain of the series. The saddle, to twice those forces, came from a minimum-mode search that tested its curvature and order once but not its ends, and was mostly followed by relaxations across that mode and our own Newton steps along it. HSE06 and PBEsol each moved the atoms again, without strain. Each method has its own lattice and elastic constants, and its cutoff's middle is 570 eV in r²SCAN, 510 eV in HSE06 and 510 eV in PBEsol. Each relaxed cell was searched for lower electronic states. A strained one starts from the unstrained structure and magnetic order, so another form may come lower under strain. Dipoles come from the stress less the perfect supercell's, averaged over the defect's own symmetry. Charged formation energies have Kumagai and Oba's correction, with r²SCAN's static permittivity and its slope in the strain. Their dipoles take the band edge's own slope, in place of the program's estimated offset. A barrier is a plain difference of energies.", "known_error": "This kind missed its check against measurements. The main methods missed five measured migration volumes, all small, by 93% of their mean size on average. Only one was in a host with a gap, germanium, where r²SCAN has the right sign but over twice the size. No saddle's anisotropy was checked. A migration volume can depend on the supercell's size, mostly in oxides and Ge. In r²SCAN a larger supercell changed 13 of 77 migration volumes by over 10% and 0.5 Å³, with a median of 19% among those. Ten of them were among the 32 in oxides, and two among the five in Ge.", "definitions": "Strain and stress are positive in tension. The conventional cell's a lies along x and its b in the plane of x and y, and tensors are listed as xx, yy, zz, yz, xz and xy. The elastic dipole is minus the formation energy's slope in the strain, with the atoms' chemical potentials fixed. The relaxation volume is that energy's slope in the pressure, where 1 Å³ is 6.24 meV/GPa. It's the crystal's change of volume at a fixed number of sites. An atom's listed neighbours are only its nearest, and may leave out bonds that are over about a tenth longer. So these volumes and the series leave out the new site that a vacancy's atom may take elsewhere, which its formation volume and enthalpy would include. A charged defect's values depend on where its electrons go, and have the Fermi level tied to the valence band's top unless they name the conduction band. Where a strain splits either edge, dipoles and slopes take its mean. The barrier is the saddle's energy over the lowest form's, which needn't lie beside it, and leaves out the defect's formation. The migration dipole is the saddle's less the mean over the lowest form's orientations, and a positive migration volume means that pressure raises the barrier. Under biaxial strain the crystal is a film on the named plane with a free face, and under uniaxial stress a bar along the named direction with free sides, both by linear elasticity. Slopes are for the printed orientation under each equivalent plane or direction. The series takes at each sign the one that lowers the energy most, as if the defect could turn, and does so for the form and the saddle separately, so it gives the easiest copy of this hop, which needn't be enough for long-range travel. The barrier's slopes hold only while a strain splits the lowest form's orientations by less than kT.", "notes": ["Another saddle on the path lay within 0.15 eV of this one, and could become the highest under strain.", "This charge needn't be the stable one at a given Fermi level.", "The series changes the barrier by more than the margin at which the search met another form. No such rival was strained, so at the larger strains this needn't be the barrier to travel."], "host_crystal": {"space_group": "P6_3mc", "a_b_c_Å": {"r²SCAN": [3.107, 3.107, 4.979], "HSE06": [3.105, 3.105, 4.968], "PBEsol": [3.113, 3.113, 4.982]}, "volume_per_atom_Å3": {"r²SCAN": 10.41, "HSE06": 10.37, "PBEsol": 10.45}, "bulk_modulus_GPa": {"r²SCAN": 210, "HSE06": 212, "PBEsol": 200}, "elastic_constants_in_r²SCAN_GPa": {"C11": 407, "C12": 137, "C13": 105, "C33": 383, "C44": 123, "C66": 135}, "band_gap_eV": {"r²SCAN": 4.91, "HSE06": 5.62, "PBEsol": 4.11}, "gap_under_pressure_meV_per_GPa": {"r²SCAN": 42.1, "HSE06": 43.7, "PBEsol": 41.2}}, "lowest_form": {"charge": -2, "net_spin_μB": 0, "structure_in_r²SCAN": {"point_group_within_0.1_Å": "m", "in_words": "One Hf has 3 N at 1.92 to 2.06 Å, 1 N at 2.24 Å and 1 N at 2.50 Å, and lies 0.41 Å from a site of Al, which in the perfect crystal has 4 neighbours at a mean 1.89 Å. A site of Al, which in the perfect crystal has 4 neighbours at a mean 1.89 Å, is empty, with 4 N at 2.05 to 2.17 Å from its middle. The host's other largest moves are N by 0.33 Å.", "nearest_atoms_Å": ["Hf -0.74 0.43 1.04", "N 0.92 -0.54 1.12", "N -0.99 0.58 -1.44", "N -2.53 -0.56 0.81", "N -0.78 2.48 0.81", "N 2.46 0.57 -1.66", "N 0.74 -2.44 -1.66", "N -0.84 0.48 3.28"]}, "Bader_charges_and_volumes_in_r²SCAN": "Hf +2.36 e and 11.4 Å³; the perfect host's Al +2.50 e and 3.7 Å³; the perfect host's N -2.50 e and 17.1 Å³", "elastic_dipole_eV": {"r²SCAN": [27.6, 29.0, -12.7, -1.1, 1.9, 1.3], "HSE06": [28.3, 29.7, -12.3, -1.2, 2.0, 1.3], "PBEsol": [25.5, 27.0, -13.8, -1.0, 1.7, 1.2]}, "relaxation_volume_Å3": {"r²SCAN": 9.9, "HSE06": 10.2, "PBEsol": 8.8}, "relaxation_volume_with_the_Fermi_level_at_the_conduction_band_Å3": {"r²SCAN": -3.6, "HSE06": -3.8, "PBEsol": -4.4}}, "saddle": {"charge": -2, "net_spin_μB": 0, "structure_in_r²SCAN": {"point_group_within_0.1_Å": "1", "in_words": "One Hf has 4 N at 1.93 to 2.05 Å, and lies on a site of Al, which in the perfect crystal has 4 neighbours at a mean 1.89 Å. One Al lies between the sites, with 2 N at 1.73 to 1.83 Å. A site of Al, which in the perfect crystal has 4 neighbours at a mean 1.89 Å, is empty, with 3 N at 1.96 to 2.06 Å and 1 N at 2.31 Å from its middle. A site of Al, which in the perfect crystal has 4 neighbours at a mean 1.89 Å, is empty, with 4 N at 1.85 to 2.18 Å from its middle. The host's other largest moves are N by 0.41 Å and N by 0.32 Å.", "nearest_atoms_Å": ["Hf 1.75 -1.76 -0.85", "Al -0.69 0.82 0.01", "N 0.40 1.02 1.34", "N -1.47 -0.05 -1.41", "N 0.15 2.70 -1.33", "N 1.90 0.06 -1.48", "N -2.80 1.02 0.90", "N 0.10 -2.76 -1.52", "N 3.46 -2.74 -1.45", "N 1.83 -1.77 1.20", "N -1.28 -1.92 0.98", "N -1.30 0.02 3.98"]}, "Bader_charges_and_volumes_in_r²SCAN": "Hf +2.29 e and 11.5 Å³; Al +2.45 e and 4.6 Å³", "elastic_dipole_eV": {"r²SCAN": [27.4, 28.2, -0.3, 4.8, 9.3, -1.9], "HSE06": [28.1, 28.9, 0.0, 4.9, 9.4, -1.9], "PBEsol": [25.3, 26.0, -2.8, 4.7, 8.8, -1.8]}, "relaxation_volume_Å3": {"r²SCAN": 13.2, "HSE06": 13.4, "PBEsol": 11.9}, "relaxation_volume_with_the_Fermi_level_at_the_conduction_band_Å3": {"r²SCAN": -0.3, "HSE06": -0.6, "PBEsol": -1.3}}, "hop": {"largest_moves_between_its_ends": "Al by (1.5, 0.9, -2.4) Å", "barrier_eV": {"r²SCAN": 3.0, "HSE06": 3.04, "PBEsol": 2.78}, "migration_dipole_eV": {"r²SCAN": [-0.9, -0.1, 12.4, 4.8, 9.3, -1.9], "HSE06": [-0.9, -0.1, 12.3, 4.9, 9.4, -1.9], "PBEsol": [-0.9, -0.2, 11.1, 4.7, 8.8, -1.8]}, "migration_volume_Å3": {"r²SCAN": 3.3, "HSE06": 3.3, "PBEsol": 3.1}, "slopes_of_the_barrier": {"meV_per_%_of_biaxial_strain": {"(0 0 1)": {"r²SCAN": 78, "HSE06": 81, "PBEsol": 78}}, "meV_per_%_of_strain_under_uniaxial_stress": {"[1 0 0]": {"r²SCAN": 33, "HSE06": 34, "PBEsol": 32}, "[1 1 0]": {"r²SCAN": 46, "HSE06": 47, "PBEsol": 45}, "[0 1 0]": {"r²SCAN": 4, "HSE06": 5, "PBEsol": 5}}}, "classical_rates_with_an_assumed_prefactor_of_1e13_per_s": {"at_400_°C": {"log10_of_hops_per_s": {"r²SCAN": -9.5, "HSE06": -9.7, "PBEsol": -7.8}, "factor_at_1_GPa_of_pressure": {"r²SCAN": 0.7, "HSE06": 0.7, "PBEsol": 0.72}, "range_of_the_methods_in_decades": 1.9}, "at_1000_°C": {"log10_of_hops_per_s": {"r²SCAN": 1.1, "HSE06": 1.0, "PBEsol": 2.0}, "factor_at_1_GPa_of_pressure": {"r²SCAN": 0.83, "HSE06": 0.83, "PBEsol": 0.84}, "range_of_the_methods_in_decades": 1.0}}}, "agreement_of_the_methods": "Each of the defect's volumes and slopes has 3 methods. Of the 8 that aren't close to zero, they agree on every sign, and their range is a median 10% of the largest size.", "series_in_r²SCAN": {"hydrostatic_pressure": {"volume_change_%": [-1.5, 0.0, 1.5], "pressure_GPa": [3.24, 0.0, -3.05], "lowest_form": {"mean_distance_from_Hf_to_its_3_nearest_N_Å": [2.008, 2.013, 2.018], "mean_distance_from_an_empty_site_of_Al_to_its_neighbours_Å": [2.078, 2.102, 2.128]}, "saddle": {"mean_distance_from_Hf_to_its_4_nearest_N_Å": [2.014, 2.02, 2.026], "mean_distance_from_an_empty_site_of_Al_to_its_neighbours_less_any_that_has_left_its_site_Å": [2.026, 2.048, 2.069]}, "barrier_eV": [3.068, 3.005, 2.938]}, "biaxial_strain_on_(0 0 1)": {"strain_%": [-2.0, -1.0, 0.0, 1.0, 2.0], "stress_GPa": [-10.58, -5.08, 0.0, 4.68, 8.97], "volume_change_per_unit_strain": 1.45, "lowest_form": {"mean_distance_from_Hf_to_its_3_nearest_N_Å": [1.988, 2.001, 2.013, 2.025, 2.038], "mean_distance_from_an_empty_site_of_Al_to_its_neighbours_Å": [2.047, 2.074, 2.102, 2.131, 2.161]}, "saddle": {"mean_distance_from_Hf_to_its_4_nearest_N_Å": [2.009, 2.014, 2.02, 2.027, 2.033], "mean_distance_from_an_empty_site_of_Al_to_its_neighbours_less_any_that_has_left_its_site_Å": [1.999, 2.022, 2.048, 2.074, 2.098]}, "barrier_eV": [2.776, 2.907, 3.005, 3.063, 3.085]}, "uniaxial_stress_along_[1 0 0]_unless_another_is_named": {"strain_%": [-1.0, 0.0, 1.0], "stress_GPa": [-3.56, 0.0, 3.39], "volume_change_per_unit_strain": 0.52, "lowest_form": {"direction": ["[1 0 0]", null, "[1 1 0]"], "mean_distance_from_Hf_to_its_3_nearest_N_Å": [2.009, 2.013, 2.017], "mean_distance_from_an_empty_site_of_Al_to_its_neighbours_Å": [2.092, 2.102, 2.113]}, "saddle": {"direction": ["[1 1 0]", null, "[0 1 0]"], "mean_distance_from_Hf_to_its_4_nearest_N_Å": [2.018, 2.02, 2.022], "mean_distance_from_an_empty_site_of_Al_to_its_neighbours_less_any_that_has_left_its_site_Å": [2.038, 2.048, 2.056]}, "barrier_eV": [2.964, 3.005, 3.024]}}, "run_times": ["r²SCAN relaxation and search for lower states of the perfect supercell, in the DFT code (160 atoms): 79 s on 8 vCPUs (AMD EPYC).", "r²SCAN relaxation and search for lower states, in the DFT code (159 atoms): 141 s on 8 vCPUs (Intel Xeon).", "r²SCAN relaxations and searches for lower states under strain of the perfect supercell, in the DFT code, 5 runs (160 atoms): 119 to 241 s each on 8 vCPUs (AMD EPYC).", "r²SCAN relaxations and searches for lower states under strain, in the DFT code (159 atoms): 1,254 s on 8 vCPUs (AMD EPYC).", "r²SCAN saddle search and search for lower states, in the DFT code (159 atoms): 554 s on 8 vCPUs (AMD EPYC).", "r²SCAN saddle searches and searches for lower states under strain, in the DFT code (159 atoms): 1,167 s on 8 vCPUs (AMD EPYC).", "HSE06 relaxation and search for lower states of the perfect supercell, in the DFT code (160 atoms): 27 s on one H200.", "HSE06 relaxation and search for lower states, in the DFT code (159 atoms): 21 s on one H200.", "HSE06 saddle search and search for lower states, in the DFT code (159 atoms): 23 s on one H200.", "PBEsol relaxation and search for lower states of the perfect supercell, in the DFT code (160 atoms): 36 s on 8 vCPUs (AMD EPYC).", "PBEsol relaxation and search for lower states, in the DFT code (159 atoms): 93 s on 8 vCPUs (AMD EPYC).", "PBEsol saddle search and search for lower states, in the DFT code (159 atoms): 101 s on 8 vCPUs (AMD EPYC)."]}